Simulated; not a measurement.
{"formula": "La3Y2Se6", "space_group": "R-3m", "property": "one free layer's structure and bands, and the energy to peel it off the crystal", "method": {"name": "r²SCAN+rVV10", "program": "dft", "known_error": "In our tests its exfoliation energies lay within the wide scatter of measurements for three crystals and 35% under the one measurement for a fourth, and of gapless layers only graphene has been compared, whose work function it put 0.3 eV too low."}, "notes": ["The layer's values leave out spin–orbit coupling.", "The shortest contact between the crystal's layers is Se–Se.", "The layer was relaxed with about 14 Å of vacuum between its images, keeping its symmetry, and wasn't tested for distortions or unstable vibrations. Its cell is converged to about 0.3% by its stress, with any steps made between relaxations in fixed cells.", "The space group and the ground state are the bulk crystal's, as are the sizes of the errors in the later notes, though their warnings about the method hold for the layer too."], "caution": "Some of these results are doubtful; see the notes after them.", "structure": {"free_layer": {"layer_group_in_its_standard_setting": "p-3m1", "cell": {"a": 4.2, "b": 4.2, "gamma": 120.0}, "columns": ["element", "x", "y", "height_Å"], "atoms": [["La", 0.3333, 0.6667, -3.572], ["La", 0.0, 0.0, 0.0], ["La", 0.6667, 0.3333, 3.572], ["Y", 0.6667, 0.3333, -7.29], ["Y", 0.3333, 0.6667, 7.29], ["Se", 0.3333, 0.6667, -8.607], ["Se", 0.0, 0.0, -5.469], ["Se", 0.6667, 0.3333, -1.81], ["Se", 0.3333, 0.6667, 1.81], ["Se", 0.0, 0.0, 5.469], ["Se", 0.6667, 0.3333, 8.607]], "relaxed_in": "r²SCAN+rVV10"}, "bulk_crystal": {"cell": {"a": 4.2, "c": 61.075}, "sites": [["La", "3a", 0, 0, 0], ["La", "6c", 0, 0, 0.2749], ["Y", "6c", 0, 0, 0.4526], ["Se", "6c", 0, 0, 0.0895], ["Se", "6c", 0, 0, 0.1925], ["Se", "6c", 0, 0, 0.363]], "relaxed_in": "r²SCAN+rVV10", "starting_structure": "a calculated one from the Alexandria database"}}, "values": {"exfoliation_energy_meV_per_Å2": 16.0, "exfoliation_energy_meV_per_atom": 22, "exfoliation_energy_from_a_better_stacking_meV_per_Å2": 16.2, "layer_band_gap_eV": 0.0, "layer_states_at_fermi_level_per_eV_per_atom": 0.38, "layer_work_function_eV": 5.2, "layer_magnetic_order": "none", "layer_thickness_between_outermost_nuclei_Å": 17.21, "layer_strain_when_freed_percent": 0.0, "layer_spacing_in_the_crystal_Å": 20.36, "shortest_contact_between_layers_Å": 3.98}, "ground_state": {"method": "r²SCAN+rVV10", "program": "dft", "energy_above_hull_meV_per_atom": 74, "magnetic_order": "none"}, "notes_on_the_results": {"notes": ["By an estimate from runs of rigid layers, the crystal would gain 0.2 meV/Å² by sliding its layers to another stacking."]}, "run_times": {"this_property": ["r²SCAN+rVV10 single point, 9 runs (11 atoms): from 9 s (169 k-points, cell with vacuum) to 65 s (676 k-points) on 16 vCPUs (Intel Xeon), summing to 3.9 min.", "r²SCAN+rVV10 relaxation in a fixed cell (11 atoms, 169 k-points, cell with vacuum, 5 steps): 14 s on 16 vCPUs (Intel Xeon).", "r²SCAN+rVV10 single point with band energies (11 atoms, 169 k-points, bands at 77 k-points, cell with vacuum): 19 s on 16 vCPUs (Intel Xeon).", "Together these used 71 vCPU-minutes."]}}